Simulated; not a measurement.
{"formula": "Rb4ThPu3Se8", "space_group": "R-3m", "property": "magnetic ground state among collinear orders", "method": {"name": "r²SCAN+rVV10", "program": "dft", "known_error": "On compounds of Ce, Yb and the actinides in our tests, it told rightly whether a magnet has a net moment or is an antiferromagnet in 29 of 41, and gave moments to 30 of 43 that have no magnetic order."}, "notes": ["The moments are spins alone, and a site's is that within a sphere whose radius is about 0.4 of its atom's shortest bond.", "A label such as Se1 counts that element's sites, in the structure's order.", "The values with spin–orbit coupling rest on a further run, with no atom moved and the spins started along c. All the others leave it out. A small change in an actinide's spin doesn't show that the coupling matters little.", "The polarisation is averaged over about 0.1 eV.", "A partly filled 5f shell has several states in r²SCAN, and a calculation can end in one that is up to 0.1 eV per atom above the lowest, with another gap and another ranking of the magnetic orders. In our tests, r²SCAN's volumes for metals with moments on plutonium ran from 6% too small to 10% too large.", "The moments on plutonium are the spins alone, without the orbital moment, which opposes the spin and is usually as large or larger. The real moments on plutonium, and their order, may be quite different, and in many such metals they vanish. With five 5f electrons plutonium's real moment is about 1 μB at most, and with six it is zero, so a larger spin here doesn't mean a larger real moment.", "r²SCAN+rVV10 can give a metal moments that are too large, or that the real one lacks, and can choose the wrong order."], "caution": "Some of these results are doubtful; see the notes after them.", "values": {"magnetic_order": "ferromagnetic", "kind_of_order_is_decided_in_this_method": false, "net_moment_μB_per_formula_unit": 16.0, "magnetisation_T": 0.36, "site_moments_μB": {"Th": 0.04, "Pu": 5.05, "Se1": -0.07, "Se2": -0.04}, "spin_polarisation_at_fermi_level_percent": 100, "whole_band_gap_of_the_insulating_spin_eV": 2.78, "with_spin_orbit": {"sizes_of_spin_moments_μB": {"Pu": 4.86}, "net_spin_moment_μB_per_formula_unit": 15.55}, "without_it_on_the_same_k_points": {"sizes_of_spin_moments_μB": {"Pu": 5.05}, "net_spin_moment_μB_per_formula_unit": 16.0}, "list_of_orders": [{"order": "parallel spins", "energy_meV_per_magnetic_atom": 0}, {"order": "spins opposed in none of the Pu–Pu pairs at 4.35 Å and all at 8.26 Å", "energy_meV_per_magnetic_atom": 0.4}, {"order": "spins opposed in 1/3 of the Pu–Pu pairs at 4.35 Å and 5/6 at 8.26 Å", "energy_meV_per_magnetic_atom": 13.6}, {"order": "spins opposed in 1/3 of the Pu–Pu pairs at 4.35 Å and 1/3 at 8.26 Å", "energy_meV_per_magnetic_atom": 23}]}, "structure": {"cell": {"a": 8.691, "c": 23.607}, "sites": [["Rb", "3a", 0, 0, 0], ["Rb", "9e", 0.5, 0, 0], ["Th", "3b", 0, 0, 0.5], ["Pu", "9d", 0.5, 0, 0.5], ["Se", "6c", 0, 0, 0.2336], ["Se", "18h", 0.1636, 0.8364, 0.5671]], "relaxed_in": "r²SCAN+rVV10", "starting_structure": "a calculated one from the Alexandria database"}, "ground_state": {"method": "r²SCAN+rVV10", "program": "dft", "energy_above_hull_meV_per_atom": 0}, "notes_on_the_results": {"notes": ["By their coarse meshes of k-points, the list's energies can be several meV off.", "The magnetic order is undecided, since the lowest states are too close to rank with confidence. One of them has opposed spins and no net moment, and the values are for another.", "This is the lowest state found from six collinear starts. The list's distances and energies, per Pu, are from rougher runs with fewer k-points, on the structure relaxed from parallel spins. With the full k-points, and relaxed only where that promised a gain, the best other state lies 0.3 meV per Pu higher. The list leaves out further states, from +29 up.", "The ground state's Fermi level lies less than 0.1 eV above a gap of about 0.5 eV, with 1 electron between them for every 16 atoms. It is a half-metal, with its gap in the minority spin. DFT can miss strong correlation in the 5f bands of plutonium, so the real states at the Fermi level may be quite different."]}}